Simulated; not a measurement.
{"reaction": "SbMe → Sb + Me", "what": "Loss of Me from methylantimony as a radical, in the gas", "ligands": {"Me": "methyl"}, "about": "Each species is calculated as one uncharged molecule in vacuum, in its lowest form found, whatever its form in a real solid, liquid or vapour. Molecules are chosen to fill series, and some have never been made.", "series": ["Loss of Me from MMe as a radical, in the gas", "Loss of X from SbX as a radical, in the gas", "Loss of Me from SbMeₙ as a radical, in the gas"], "method": {"program": "The DFT code, in Gaussian basis sets, with all electrons and scalar relativity (X2C).", "structures": "Shapes, conformers and spins were searched with the learned potential OrbMol-v2. The lowest few of each spin were then relaxed in PBE0-D3(BJ), which also gave the harmonic vibrations. That used x2c-TZVPPall on C and H, and the energies' basis on other atoms.", "energies": "Single points on those structures, each with a search for lower electronic states, in x2c-TZVPPall (quadruple zeta from K on) with added diffuse functions, and with no counterpoise correction. Open shells are unrestricted, and so is a singlet where that lowers it. Each species has the spin that is lowest in ωB97M-V, which is the main method. ωB97M(2) is a double hybrid.", "CCSD(T)": "On restricted Hartree–Fock orbitals, in x2c-TZVPPall, plus MP2's change on going to x2c-QZVPPall with added diffuse functions. Hf to Hg instead have cc-pwCVTZ-PP and cc-pwCVQZ-PP, with core potentials. The valence is correlated, with any shells just under it, and the rest is frozen. It isn't extrapolated to a complete basis.", "thermal_terms": "An ideal gas at 1 bar, of rigid rotors with PBE0-D3(BJ)'s unscaled harmonic vibrations. The entropy of modes under about 100 cm⁻¹ is damped by Grimme's formula. Only one conformer counts, so entropies and free energies of floppy molecules are rough. All the methods share these terms, and the spin–orbit shift.", "charges_and_bond_orders": "Intrinsic charges and spin populations come from the DFT code's own form of intrinsic atomic orbitals, and bond orders are Wiberg–Mayer indices in similar orbitals.", "spin_orbit_coupling": "Its shift is that of self-consistent two-component PBE0, in a triple-zeta basis with spin–orbit core potentials on heavy atoms. A light degenerate radical has its first-order lowering instead, and a free F, Cl or Br atom has its hydride's shift plus that lowering (an atom's from the DFT code's built-in PBE atom)."}, "check_against_measurements": "On 36 measured main-group bond enthalpies (nearly all to H, halogens or alkyls, and none of them to Ga or In), ωB97M-V is off by a mean of 10 kJ/mol (3.1%), and passes the marks that were set beforehand. Its changes between like molecules are 18% off, and 40 of the 40 clear ones have the right sign. The other methods' mean errors are PBE0-D3(BJ) 4.7% on 39, r²SCAN-D4 5.4% on 39, ωB97M(2) 3.3%, CCSD(T) 3.3% on 38. Cases that the two ωB97M functionals were probably fitted to don't count for those.", "check_of_the_search": "Of 139 random reactions that were searched again, with 2.5 times the effort and other random starts, 0 of 263 species and 2 of 32 saddles came out over 4 kJ/mol lower. The largest fall in a barrier was 41 kJ/mol (13%). The reaction enthalpies moved by a mean of 0.1 kJ/mol (0.04%). That leaves out 1 whose repeat hadn't ended.", "products_less_reactants": {"enthalpy_at_298_K_kJ_per_mol": {"ωB97M-V": 209.7, "PBE0-D3(BJ)": 209.3, "r²SCAN-D4": 197.3, "ωB97M(2)": 208.7, "CCSD(T)": 198.4}, "agreement": "The 5 values agree on its sign. They span 12 kJ/mol, or 6% of ωB97M-V's.", "its_parts_kJ_per_mol": {"ωB97M-V electronic energy": 219.7, "spin–orbit shift": -1.6, "PBE0-D3(BJ) zero-point energy": -14.1, "heating to 298 K": 5.6}, "PBE0-D3(BJ)_entropy_at_298_K_J_per_mol_K": 111, "ωB97M-V_Gibbs_energy_at_1_bar_kJ_per_mol": {"298 K": 177, "500 K": 154, "700 K": 130}, "D3(BJ)_dispersion's_part_of_PBE0's_value_kJ_per_mol": 4.8}, "the_broken_bond_in_PBE0-D3(BJ)": {"ligand": "Me", "distances_Å": {"Sb–C": 2.163}, "bond_order": 1.0, "relaxed_force_constant_N_per_m": 200, "ligand's_intrinsic_charge_e": -0.21, "ligand's_Bader_charge_e": -0.33, "electronic_energy_to_part_the_unrelaxed_fragments_kJ_per_mol": 249, "their_relaxation_afterwards_kJ_per_mol": {"the rest": 0, "the ligand": -30}}, "ceilings_on_the_rate": {"method": "A rough ceiling, as no path was searched: the equilibrium constant, times the rate at which the two products would rejoin if every collision of hard spheres 5 Å across did so, and at most kT/h. A barrier to rejoining, a change of spin or the need to line up makes the real rate lower, perhaps by powers of ten. It's the forward rate alone, in the high-pressure limit, so a small molecule at a reactor's pressure can be far slower, and a surface far faster. The rates aren't checked against measurements, and an error of 10 kJ/mol changes one 8-fold at 300 °C. The methods share their entropies, whose error can be tenfold too, and isn't in the spread.", "200 °C": {"log10_of_the_rate_per_s": {"ωB97M-V": -7.3, "PBE0-D3(BJ)": -7.2, "r²SCAN-D4": -5.9, "ωB97M(2)": -7.2, "CCSD(T)": -6.0}, "spread_across_methods_in_powers_of_ten": 1.4, "in_ωB97M-V": {"set_by": "the products' parting", "ΔH_kJ_per_mol": 211, "log10_of_the_prefactor_of_exp(−ΔH/RT)_per_s": 16.1}}, "300 °C": {"log10_of_the_rate_per_s": {"ωB97M-V": -3.2, "PBE0-D3(BJ)": -3.2, "r²SCAN-D4": -2.1, "ωB97M(2)": -3.2, "CCSD(T)": -2.2}, "spread_across_methods_in_powers_of_ten": 1.1, "in_ωB97M-V": {"set_by": "the products' parting", "ΔH_kJ_per_mol": 212, "log10_of_the_prefactor_of_exp(−ΔH/RT)_per_s": 16.1}}, "400 °C": {"log10_of_the_rate_per_s": {"ωB97M-V": -0.4, "PBE0-D3(BJ)": -0.4, "r²SCAN-D4": 0.6, "ωB97M(2)": -0.3, "CCSD(T)": 0.5}, "spread_across_methods_in_powers_of_ten": 1.0, "in_ωB97M-V": {"set_by": "the products' parting", "ΔH_kJ_per_mol": 212, "log10_of_the_prefactor_of_exp(−ΔH/RT)_per_s": 16.1}}}, "species": [{"species": "SbMe", "name": "methylantimony", "formula": "CH3Sb", "spin": "triplet", "⟨S²⟩_in_ωB97M-V": 2.005, "spins_tried": ["singlet", "triplet"], "starts_relaxed": {"by the learned potential": 34, "by DFT, until clearly higher": 6}, "in_PBE0-D3(BJ)": {"bonds_to_the_centre": [{"ligand": "Me", "count": 1, "distances_Å": {"Sb–C": 2.163}, "bond_order": 1.0, "relaxed_force_constant_N_per_m": 200, "ligand's_intrinsic_charge_e": -0.21}], "centre's_charge_e": {"intrinsic": 0.21, "Bader": 0.33}, "centre's_intrinsic_spin_population": 2.01, "dipole_moment_D": 0.8, "highest_filled_level_eV": -5.97, "orbital_gap_eV": 3.52, "zero_point_energy_kJ_per_mol": 92.3, "entropy_at_298_K_J_per_mol_K": 264, "strongest_harmonic_infrared_bands_[cm⁻¹,km/mol]": [[517, 22], [718, 5], [1444, 14], [3056, 7], [3154, 5]], "atoms_Å": "Sb 0.000 0.000 0.000; C 2.012 0.449 -0.655; H 2.018 0.627 -1.730; H 2.669 -0.389 -0.427; H 2.376 1.340 -0.143"}}, {"species": "Sb", "name": "antimony atom", "formula": "Sb", "spin": "quartet", "⟨S²⟩_in_ωB97M-V": 3.751, "spins_tried": ["doublet", "quartet"], "electronic_energies_of_other_low_spins_over_this_one_kJ_per_mol": {"broken-symmetry doublet (a mixture of spins, with ⟨S²⟩ = 1.76 in ωB97M-V)": {"ωB97M-V": 51.6, "PBE0-D3(BJ)": 58.2, "r²SCAN-D4": 51.8, "ωB97M(2)": 62.8}}, "in_PBE0-D3(BJ)": {"centre's_intrinsic_spin_population": 3.0, "dipole_moment_D": 0.0, "highest_filled_level_eV": -6.52, "orbital_gap_eV": 3.9, "zero_point_energy_kJ_per_mol": 0.0, "entropy_at_298_K_J_per_mol_K": 180, "atoms_Å": "Sb 0.000 0.000 0.000"}}, {"species": "Me", "name": "methyl radical", "formula": "CH3", "smiles": "[CH3]", "spin": "doublet", "⟨S²⟩_in_ωB97M-V": 0.753}], "run_times": ["search over shapes, conformers and spins, with the learned potential OrbMol-v2, 2 runs (4 to 5 atoms): 14 to 36 s each on 4 vCPUs (AMD EPYC, Intel Xeon).", "PBE0-D3(BJ) relaxations and vibrations, in the DFT code, 3 runs (1 to 5 atoms): 14 to 137 s each on 4 vCPUs (AMD EPYC, Intel Xeon).", "single points in four functionals, with PBE0's charges and bond orders, in the DFT code, 4 runs (1 to 5 atoms): 14 to 46 s each on 4 vCPUs (AMD EPYC).", "PBE0 single points without and with spin–orbit coupling, in the DFT code, 3 runs (1 to 5 atoms): 3 to 28 s each on 4 vCPUs (AMD EPYC).", "CCSD(T) in a triple-zeta basis, and MP2 in a quadruple-zeta one, in the DFT code (5 atoms): 17 s on 8 vCPUs (AMD EPYC).", "CCSD(T) in a triple-zeta basis, and MP2 in a quadruple-zeta one, in the DFT code, 2 runs (1 to 4 atoms): 4 to 8 s each on 4 vCPUs (AMD EPYC).", "PBE0-D3(BJ) single points of the two unrelaxed fragments, in the DFT code (1 atoms): 6 s on 4 vCPUs (AMD EPYC)."]}